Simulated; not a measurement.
{"formula": "ZnF3", "space_group": "R-3c", "property": "relaxed structure and formation energy", "method": {"name": "r²SCAN", "program": "dft", "known_error": "On oxides and halides in our tests, it missed measured formation enthalpies by 0.07 eV per atom and volumes by 1% on average. Its competing phases and elements may have used any of our builds. Put on one zero, their energies agreed within 0.13 meV per atom in nine of ten, but about one magnetic run in fifty ended in another state."}, "notes": ["A learned potential took the relaxation's first steps, and DFT finished it. No distortion of lower symmetry was looked for, except any that an order of spins or orbitals brings, so the crystal may be unstable against one.", "The hull is built from a list of measured and predicted phases of these elements, in the same method. Most of those were relaxed by a learned potential and then loosely by DFT, which in a few left the potential's cell as it was.", "The formation energy is relative to hcp Zn and F₂ molecules.", "Our list of phases has no other structure of this formula, so none was compared.", "Without a U, r²SCAN can turn an insulating oxide or halide with moments into a metal.", "r²SCAN can give a metal moments that are too large, or that the real one lacks, and can choose the wrong order."], "caution": "Some of these results are doubtful; see the notes after them.", "values": {"formation_energy_eV_per_atom": -1.855, "energy_above_hull_meV_per_atom": 101, "cohesive_energy_eV_per_atom": 2.88, "band_gap_eV": 0.0, "states_at_fermi_level_per_eV_per_atom": 0.27, "unenhanced_sommerfeld_coefficient_mJ_per_K2_per_mol_of_atoms": 0.64, "density_g_per_cm3": 4.27, "volume_Å3_per_atom": 11.9, "magnetic_order": "ferromagnetic", "kind_of_order_is_decided_in_this_method": true, "net_moment_μB_per_formula_unit": 1.0, "dimensions_of_bonding": 3, "is_polar": false, "nearest_neighbours_Å": {"Zn–F": 1.92}, "neighbours": {"Zn": "6 F at 1.92 Å [ZnF₆ octahedron]", "F": "2 Zn at 1.92 Å (142° apart)"}, "shortest_distances_of_other_pairs_Å": {"Zn–Zn": 3.63}, "lowest_mixture_of_other_formulas": [{"formula": "ZnF2", "space_group": "P4_2/mnm", "share_of_atoms": 0.75, "formation_energy_eV_per_atom": -2.591, "structure_is_from": "the Materials Project"}, {"formula": "F2", "space_group": "C2/c", "share_of_atoms": 0.25, "formation_energy_eV_per_atom": -0.048, "structure_is_from": "the Materials Project"}], "energy_above_that_mixture_meV_per_atom": 101}, "structure": {"cell": {"a": 4.981, "c": 13.294}, "sites": [["Zn", "6b", 0, 0, 0], ["F", "18e", 0.3745, 0, 0.25]], "relaxed_in": "r²SCAN", "before_relaxation": {"source": "a calculated one from the Alexandria database", "space_group": "R-3c", "cell": {"a": 5.185, "c": 13.537}, "sites": [["Zn", "6b", 0, 0, 0], ["F", "18e", 0.3888, 0, 0.25]]}}, "notes_on_the_results": {"notes": ["The states at the Fermi level are averaged over about 0.1 eV. Its bands overlap so little that this average may be what gives it most of them, so they and the Sommerfeld coefficient are only rough.", "Through its 6 F, Zn shares corners with 6 Zn (Zn–F–Zn 142°).", "The Zn ions lie on a symmetry axis and, by a rough count from the net moment, may have their d level partly filled, and no run started from a Jahn–Teller distortion that alternates from ion to ion. So r²SCAN could have missed a gap that needs such a distortion, or an order of the orbitals or charges.", "It has no gap, as the valence and conduction bands overlap, by at least 0.16 eV."]}, "run_times": {"relaxation_and_ground_state": ["The learned potential PET-MAD, first guess at the structure, which DFT may not use (8 atoms): 12 s on 4 vCPUs (AMD EPYC).", "r²SCAN single point, 7 runs: from 6 s (8 atoms, 98 k-points, spin-polarised) to 19 s (8 atoms, 1,024 k-points, spin-polarised) on 4 vCPUs, summing to 68 s.", "r²SCAN single point, 6 runs (spin-polarised): from 4 s (16 atoms, 108 k-points, light settings) to 45 s (32 atoms, 256 k-points) on 16 vCPUs, summing to 90 s.", "r²SCAN relaxation, 4 runs (spin-polarised): from 8 s (8 atoms, 432 k-points, 7 steps) to 63 s (32 atoms, 256 k-points, 5 steps) on 16 vCPUs, summing to 2.0 min.", "r²SCAN single point (8 atoms, 6×6×6 k-mesh, spin-polarised, light settings): 25 s on 4 vCPUs (Intel Xeon).", "r²SCAN single point with band energies, 5 runs (8 atoms, 1,024 k-points, spin-polarised): from 6 s (bands at 19 k-points) to 15 s (bands at 909 k-points) on 16 vCPUs, summing to 44 s.", "Together these used 75 vCPU-minutes."]}}